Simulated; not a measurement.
{"formula": "Pd3AgB", "space_group": "Pm-3m", "property": "orbital make-up of the electronic states", "method": {"name": "r²SCAN, with Löwdin's projections of the states", "program": "our DFT code", "known_error": "In our tests on 61 crystals, our DFT code and VASP agreed within 0.05 eV on a centre and 1 point on a share nine times in ten, but another choice of orbitals often changes a share by 10 to 60% of itself, and typically moves a centre by 0.1 eV, or by 0.3 for an early metal's d and 0.7 for a metal's p."}, "notes": ["Our DFT code projects the states on free atoms' orbitals, made orthogonal by Löwdin's method, and our own script averages over energy, so counts and shares are approximate.", "A shell's centre is the mean energy of the middle 80% of its filled states, over all its element's atoms, and its marks are the means around their 10% and 90% points. Its count includes its share of the bonds, so a formally empty shell has one too.", "Energies are from the Fermi level, and states are counted down to −12 eV, or −17 for B 2p. A shell may have gaps between its marks, so its centre is a mean and needn't be a level. Weight in a distant band can pull a mark far out, and the centre too.", "Densities of states are of both spins, and are converged to about 5%, except beside narrow peaks and in dips. Those at the Fermi level are averaged over about 0.1 eV, so beside a steep edge they take in its tail.", "The rest of the states lies in shells that aren't named, such as most elements' outer s, or in no orbital, as between the atoms. Most metals' empty p shells aren't projected on, so their neighbours' counts and shares take in part of that weight."], "values": {"filled_shells": {"Pd 4d": {"electrons_per_atom": 9.3, "centre_eV": -3.12, "lower_mark_eV": -5.5, "upper_mark_eV": -1.4}, "Ag 4d": {"electrons_per_atom": 9.9, "centre_eV": -3.85, "lower_mark_eV": -4.9, "upper_mark_eV": -2.0}, "B 2p": {"electrons_per_atom": 2.3, "centre_eV": -4.82, "lower_mark_eV": -6.6, "upper_mark_eV": -1.2}}, "states_at_the_fermi_level_per_eV_per_atom": 0.089, "mean_states_per_eV_per_atom_in_ranges_from_the_fermi_level": {"−1.5 to 0 eV": 0.61, "−0.3 to 0 eV": 0.1, "0 to 0.3 eV": 0.075, "0 to 1.5 eV": 0.33}, "shares_at_the_fermi_level_percent": {"Pd 4d": 40, "B 2p": 24, "Ag 4d": 2, "the rest": 34}, "states_at_the_fermi_level_per_eV_per_atom_of_its_element": {"Pd 4d": 0.059, "Ag 4d": 0.01, "B 2p": 0.11}}, "structure": {"cell": {"a": 4.157}, "sites": [["Pd", "3c", 0, 0.5, 0.5], ["Ag", "1a", 0, 0, 0], ["B", "1b", 0.5, 0.5, 0.5]], "relaxed_in": "r²SCAN", "starting_structure": "a calculated one from the Alexandria database"}, "ground_state": {"method": "r²SCAN", "program": "our DFT code", "energy_above_hull_meV_per_atom": 40, "magnetic_order": "none"}, "notes_on_the_results": {"notes": ["Within 1.5 eV of the Fermi level the density of states, per eV and atom and averaged over about 0.1 eV, is highest (2.10) at the lower end of that range. Within 1.5 eV of the Fermi level it is lowest (0.074) at +0.15 eV."]}, "run_times": {"this_property": ["Our DFT code, r²SCAN single point with density of states (5 atoms, 9×9×9 k-mesh, 16×16×16 k-mesh for the density of states): 12 s on 4 vCPUs (AMD EPYC)."]}}